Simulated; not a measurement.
{"formula": "Th2Rh6B", "space_group": "Fm-3m", "property": "orbital make-up of the electronic states", "method": {"name": "r²SCAN, with Löwdin's projections of the states", "program": "our DFT code", "known_error": "In our tests on 61 crystals, our DFT code and VASP agreed within 0.05 eV on a centre and 1 point on a share nine times in ten, but another choice of orbitals often changes a share by 10 to 60% of itself, and typically moves a centre by 0.1 eV, or by 0.3 for an early metal's d and 0.7 for a metal's p."}, "notes": ["Our DFT code projects the states on free atoms' orbitals, made orthogonal by Löwdin's method, and our own script averages over energy, so counts and shares are approximate.", "A shell's centre is the mean energy of the middle 80% of its filled states, over all its element's atoms, and its marks are the means around their 10% and 90% points. Its count includes its share of the bonds, so a formally empty shell has one too.", "Energies are from the Fermi level, and states are counted down to −12 eV, or −17 for Th 6d and B 2p. A shell may have gaps between its marks, so its centre is a mean and needn't be a level. Weight in a distant band can pull a mark far out, and the centre too.", "Densities of states are of both spins, and are converged to about 5%, except beside narrow peaks and in dips. Those at the Fermi level are averaged over about 0.1 eV, so beside a steep edge they take in its tail.", "The rest of the states lies in shells that aren't named, such as most elements' outer s, or in no orbital, as between the atoms. Most metals' empty p shells aren't projected on, so their neighbours' counts and shares take in part of that weight.", "The d shell of Th is wide enough to take in part of the neighbours' states, so its weight in the filled states and at the Fermi level can be too high.", "The f shell of Th is empty in the free atom, so its count is mixed in from other states, and its weight in the filled states and at the Fermi level depends much on the projection.", "These states are calculated without spin–orbit coupling, which would split Th 5f and Th 6d."], "caution": "The crystal's structure or ground state is in some doubt; see the notes after the results.", "structure": {"cell": {"a": 8.339}, "sites": [["Th", "8c", 0.25, 0.25, 0.25], ["Rh", "24e", 0.2546, 0, 0], ["B", "4a", 0, 0, 0]], "relaxed_in": "r²SCAN", "starting_structure": "a calculated one from the Open Quantum Materials Database"}, "values": {"filled_shells": {"Th 6d": {"electrons_per_atom": 2.7, "centre_eV": -3.0, "lower_mark_eV": -4.9, "upper_mark_eV": -0.9}, "Th 5f": {"electrons_per_atom": 0.7, "centre_eV": -2.18, "lower_mark_eV": -3.9, "upper_mark_eV": -0.9}, "Rh 4d": {"electrons_per_atom": 8.2, "centre_eV": -2.5, "lower_mark_eV": -4.5, "upper_mark_eV": -0.9}, "B 2p": {"electrons_per_atom": 2.3, "centre_eV": -4.53, "lower_mark_eV": -5.6, "upper_mark_eV": -1.5}}, "states_at_the_fermi_level_per_eV_per_atom": 0.74, "mean_states_per_eV_per_atom_in_ranges_from_the_fermi_level": {"−1.5 to 0 eV": 0.96, "−0.3 to 0 eV": 0.76, "0 to 0.3 eV": 0.63, "0 to 1.5 eV": 0.22}, "shares_at_the_fermi_level_percent": {"Rh 4d": 84, "Th 6d": 6, "B 2p": 2, "Th 5f": 2, "the rest": 7}, "states_at_the_fermi_level_per_eV_per_atom_of_its_element": {"Th 6d": 0.18, "Th 5f": 0.055, "Rh 4d": 0.93, "B 2p": 0.13}}, "ground_state": {"method": "r²SCAN", "program": "our DFT code", "energy_above_hull_meV_per_atom": 0, "magnetic_order": "ferromagnetic", "kind_of_order_is_decided_in_this_method": false}, "notes_on_the_results": {"notes": ["Within 1.5 eV of the Fermi level the density of states, per eV and atom and averaged over about 0.1 eV, is highest (1.97) at the lower end of that range. Within 1.5 eV of the Fermi level it is lowest (0.043) at +1.25 eV.", "The remaining notes are on the crystal's structure and ground state.", "The magnetic order is undecided, since the lowest states are too close to rank with confidence. DFT often gives a metal weak moments that the real one lacks, so this one's may not be real."]}, "run_times": {"this_property": ["Our DFT code, r²SCAN single point with density of states (9 atoms, 8×8×8 k-mesh, 14×14×14 k-mesh for the density of states, spin-polarised): 41 s on 16 vCPUs (Intel Xeon)."]}}